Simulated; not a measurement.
{"formula": "BaAu3", "space_group": "R-3m", "property": "optical response and colour of a metal", "method": {"name": "r²SCAN", "program": "dft", "known_error": "In our tests on 21 metals, its reflectance near 633 nm missed the measured one by 4 percentage points in the median, but by 19 to 28 in copper, TiN and AuAl₂, and in an earlier test by 38 in VN."}, "notes": ["The spectrum is that of independent particles, without local fields or spin–orbit coupling. The free electrons' damping isn't calculated, but taken as 0.1 eV. The transitions between bands are smeared by 0.1 eV, and their lifetimes, which would smooth peaks and dips, are left out.", "A reflectance is a flat surface's at normal incidence, and the colour is that of its mirror reflection in daylight. They and ε are means over polarisations. The film is free-standing and has that mean ε, and the sunlight is AM1.5G. The sphere is far smaller than the wavelength, and a value for a range is a mean over photon energy.", "r²SCAN puts the filled d bands of Au too high, so any transitions from them begin too low, in a true metal by some tenths of an eV.", "The lowest plasmon is taken as the first energy at which ε₁ rises through zero with an ε₂ under 2, or under 5 if that zero is sharp. The strongest peak of energy loss can lie far higher."], "values": {"unscreened_plasma_energy_of_free_electrons_eV": 4.34, "least_unscreened_plasma_energy_over_polarisations_eV": 1.89, "polarisation_of_plasmon_and_onset": "across c", "lowest_plasmon_eV": 6.89, "interband_onset_eV": 0.33, "reflectance_percent": {"450 nm": 42, "550 nm": 46, "633 nm": 58, "650 nm": 60}, "permittivity_at_633_nm": {"ε1": -6.8, "ε2": 8.7}, "interband_ε2": {"0.5 eV": 14, "0.75 eV": 41, "1 eV": 34, "1.25 eV": 29, "1.5 eV": 17, "2 eV": 8.0, "3 eV": 7.3, "5 eV": 5.8}, "plasmonic_quality_−ε1/ε2_at_633_nm": 0.78, "colour_CIELAB": {"L*": 75, "a*": 6, "b*": 7, "C*": 9}, "sunlight_absorbed_by_an_opaque_piece_percent": 44, "daylight_through_a_10_nm_film_percent": 46, "width_of_hyperbolic_range_eV": 0.0, "absorption_of_a_small_sphere_in_water_um2_per_um3": {"400 to 700 nm": 24, "700 to 1350 nm": 5.0}, "mean_interband_ε2_from_800_to_2500_nm": 30}, "structure": {"cell": {"a": 4.739, "c": 16.215}, "sites": [["Ba", "3a", 0, 0, 0], ["Au", "3b", 0, 0, 0.5], ["Au", "6c", 0, 0, 0.2053]], "relaxed_in": "r²SCAN", "starting_structure": "a calculated one from the Alexandria database"}, "ground_state": {"method": "r²SCAN", "program": "dft", "energy_above_hull_meV_per_atom": 47, "magnetic_order": "none"}, "notes_on_the_results": {"notes": ["The free electrons' plasma energy is 4.34 eV (5.1 across c and 1.9 along c). The plasmon is given for light polarised across c, where the crystal conducts best. With the transitions between bands, the lowest plasmon lies at 6.89 eV, where that polarisation's ε₁ rises through zero and ε₂, with the free electrons' part, is 1.9. By axis, the lowest plasmons are: 6.89 eV across c and none under 8 eV (a zero at 0.44 eV is too damped) along c.", "Up to 8 eV, the mean ε₂ of the transitions between bands has local peaks of 41 at 0.8 eV and 6.0 at 5.2 eV. For light polarised across c, the ε₂ of the transitions between bands first reaches 1 at 0.33 eV. A clear window, in which it stays under 1 just above the plasmon, is looked for only where the plasmon lies under 5 eV.", "At 633 nm, by axis, ε is −11 + 9.6i across c and 1.5 + 7.0i along c. Depending on the polarisation, it reflects 71% across c and 32% along c, a contrast of 38 points by the unrounded values.", "Between 0.5 and 5 eV, a small sphere of it in water absorbs with its most prominent peak at 3.85 eV, where its cross-section for each volume is 72 μm² per μm³ and ε is −2.6 + 3.9i for the polarisation that absorbs most. The sphere's plasmon needs ε₁ near −3.5 and a small ε₂.", "From 0.44 eV to 5.50 eV, ε₁ is negative for one polarisation and positive for another, and that is the widest of several such stretches. But to count as hyperbolic it has to be larger in size than ε₂ in both, and no such range is 0.05 eV wide. Within that stretch it comes nearest at 0.49 eV, where ε is −38 + 40i across c and 4.1 + 4.2i along c.", "The remaining notes are on the crystal's structure and ground state.", "Another structure of this formula, one from Alexandria in space group Pnma, lies 18 meV per atom below the crystal."]}, "run_times": {"this_property": ["r²SCAN single point with independent-particle optics (4 atoms, 675 k-points, 69 bands, k·p interpolation between the k-points): 44 s on 4 vCPUs (Intel Xeon)."]}}